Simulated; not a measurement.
{"film": "hydrogenated amorphous carbon (a-C:H) with 36% H", "guest": "Na", "charge": "+1", "method": "Plane-wave PAW DFT in our DFT code, at Γ, in fixed periodic cells with one added atom of the guest. Many starts were proposed by a learned potential, and r²SCAN found every structure here, with a cutoff of 330 eV, coarse grids and a held total spin. Energies are single points at those structures, with a free spin and the program's search for lower electronic states, in r²SCAN, r²SCAN+rVV10 and PBEsol at 570 eV, and in HSE06 and DD-PBE0 at 510 eV. (The cutoffs are smooth, and the program's warnings quote their upper ends, 10% higher.) Another method may prefer another site, spin or path than r²SCAN's. DD-PBE0 is PBE0 with 1/ε∞ of exact exchange, here 0.27. A full shell with a wide gap was tested for a magnetic state only in r²SCAN. There is no spin–orbit coupling, and no thermal or zero-point term. A cell's highest filled and lowest empty Kohn–Sham levels are given where they lie at the guest, shifted for its images, which can put them outside the gap.", "cells": "The film is modelled by 5 periodic cells, with no surface, which were chosen from 12 for a low energy and a wide gap. Each was built from chosen groups, with no dangling bond, by Wooten, Winer and Weaire's bond switching on our own rough springs, at a chosen 1.75 g/cm³, so its chemistry is assumed, and a deposited film has more defects. The learned potential PET-MAD-S 1.6 then relaxed each, with or without a brief anneal, and kept whichever of 20 or more local disturbances lowered it, and r²SCAN+rVV10 relaxed it to zero stress. This record uses 2 of them.", "check_against_measurements": "This film and charge haven't been checked. In the method's main check, which it missed, singly charged ions' barriers in SiO₂ and As₂Se₃ were about a quarter too low. Six looser comparisons were from 56% too low to 31% too high, and four disputed or doubtful measurements were missed by factors of 2 to 9.", "known_errors": "Cells' barriers scatter by a median 21% of their mean. A missed chain leaves a barrier too high, and a missed site too low. Searched twice as hard from another seed, 11 barriers under 2.8 eV moved by a mean of 7% (37% at worst). Higher ones are usually too high: 11 moved by a mean of 12% (39% at worst), mostly downwards. The RPA, at r²SCAN's structures, differed from 113 full shells' barriers by a mean of 4%, and VASP's r²SCAN from 14 barriers by 1%. In cells four times as large, 9 barriers at charge +1 moved by a mean of 1.4%, and 3 other saddles weren't found again. Real films have rarer and deeper traps, and other defects, than a few small cells do.", "film_alone": {"atoms_in_a_cell": {"C": 96, "H": 54}, "density_g_per_cm3": 1.75, "r²SCAN_permittivity_at_Γ_as_a_median_of_three_cells": {"static": 3.82, "optical": 3.73}, "gap_at_Γ_eV": {"r²SCAN": 2.42, "r²SCAN+rVV10": 2.41, "PBEsol": 2.22, "HSE06": 3.15, "DD-PBE0": 4.03}}, "definitions": "A cell's barrier is the highest top on the lowest chain of hops found that takes the guest from its lowest site to a site at least 10 Å away, and counts from the lowest site. The search, in r²SCAN, pulled the guest from the low sites in many directions, ran elastic bands between some of them, converged the saddles that mattered, and relaxed to both sides of each. The other methods were run only at the first site and r²SCAN's one or two highest tops, so they can miss their own highest. It's that atom's own barrier, with no field and no other defect. The charge is the whole cell's, and the barrier has no correction for its images. The film's strain energy is that of its atoms as they stand, with the guest taken away, over the untouched film. Its lasting change compares the last site with the first, each emptied and relaxed. Two of the film's atoms count as bonded up to 0.33 Å over their covalent radii's sum, unless both are Si, Ge, B or P and they share two or more N, O or C neighbours. A bond is listed as broken or made only if their distance also changes by over 0.5 Å, and a metal's contacts with metals, Si or Ge aren't listed.", "this_charge's_mean_energy_over_the_stablest_at_mid-gap_eV": {"r²SCAN": 0.0, "HSE06": 0.0}, "mean_barrier_eV": {"r²SCAN": 0.85, "r²SCAN+rVV10": 0.85, "PBEsol": 0.83, "HSE06": 0.86, "DD-PBE0": 0.86}, "methods_spread_percent_of_r²SCAN's": 4, "methods_agree_on_the_cells'_order": true, "rates": {"about": "log₁₀ of the rate a second of such a move, from each method's mean barrier, with an assumed prefactor of 10¹³ a second, no field, and the film and the charge unchanged. An error of 0.2 eV is 1.5 powers of ten at 400 °C.", "100 °C": {"r²SCAN": 1.5, "r²SCAN+rVV10": 1.5, "PBEsol": 1.8, "HSE06": 1.4, "DD-PBE0": 1.4, "r²SCAN's_slowest_and_fastest_cells": [0.8, 2.3]}, "400 °C": {"r²SCAN": 6.6, "r²SCAN+rVV10": 6.6, "PBEsol": 6.8, "HSE06": 6.6, "DD-PBE0": 6.6, "r²SCAN's_slowest_and_fastest_cells": [6.3, 7.1]}}, "by_cell": {"cell 1": {"search": "180 pulls and 11 bands met 23 sites and 5 converged saddles, in 5,376 force calls, of which the last 3,574 gained little or nothing.", "barrier_eV": {"r²SCAN": 0.79, "r²SCAN+rVV10": 0.8, "PBEsol": 0.76, "HSE06": 0.8, "DD-PBE0": 0.81, "RPA on r²SCAN's orbitals, at Γ only, with a screening cutoff of 400 eV": 0.79}, "r²SCAN": {"lowest_site": {"film's_bonds_changed": "none", "neighbours_Å": "H 2.14, C 2.54, C 2.57, C 2.57", "guest's_Bader_charge_e": 0.87, "cell's_moment_μB": 0, "film's_strain_energy_eV": 0.06, "atoms_within_3.6_Å_of_the_guest_xyz": "H -0.76 1.98 0.31; C 1.49 -0.16 -2.05; C -1.77 -0.77 -1.70; C 0.37 -1.87 1.73; C 1.17 -2.31 0.75; H -1.30 -0.20 2.37; C -1.07 0.21 -2.50; H 1.87 1.96 0.40; H -0.70 -2.07 1.66; H -2.34 1.05 1.39; C -2.80 -0.29 -0.82; H 1.99 0.80 -2.01; C 0.25 -0.36 -2.93; C 2.08 -1.30 -1.67; C -1.24 -2.00 -1.95; C -0.74 3.07 0.21; H 2.24 -2.15 0.88; C 0.81 -3.19 -0.45; H -3.19 -0.93 -0.03; H 1.36 2.26 2.07; C 1.20 -2.52 -1.88; H 0.26 2.38 -2.39; C 0.02 -1.92 -2.79; C 0.93 -1.32 3.02; C 1.71 2.75 1.16; C -3.20 1.00 -0.90; H 0.89 0.83 3.33; C -1.14 0.20 3.37"}, "highest_top": {"distance_from_the_lowest_site_Å": 3.2, "film's_bonds_changed_since_then": "none", "neighbours_Å": "H 1.99, H 2.07, H 2.21, H 2.48, C 2.52, C 2.61", "guest's_Bader_charge_e": 0.87, "cell's_moment_μB": 0, "film's_strain_energy_eV": 0.31, "atoms_within_3.6_Å_of_the_guest_xyz": "H 1.68 -0.20 1.06; H -1.29 1.14 -1.15; H -1.11 0.97 1.64; H -2.31 -0.80 -0.40; C 0.69 -1.17 -2.12; C -0.67 1.79 -1.76; H 1.00 1.85 1.53; C 1.64 -1.59 -1.26; H 0.17 -0.66 2.58; C 2.67 0.20 0.94; C 0.43 1.31 -2.55; C 0.99 0.08 -2.80; H 1.47 -2.49 -0.69; H 1.73 -2.08 1.58; H -0.09 3.10 0.52; C -1.32 1.69 2.45; C -2.73 -1.54 -1.12; C 3.41 -0.16 -0.11; C -0.37 -2.10 -2.68; C 3.05 -1.09 -1.27; C 1.12 2.26 2.54"}, "hops": [{"top_eV": 0.79, "neighbours_at_the_top_Å": "H 1.99, H 2.07, H 2.21, H 2.48, C 2.52, C 2.61", "next_site_eV": 0.43, "neighbours_there_Å": "H 2.31, H 2.35, H 2.41, H 2.45, H 2.47, H 2.55, C 2.68", "guest_moves_Å": 4.6, "film's_largest_move_Å": 0.2}, {"top_eV": 0.71, "neighbours_at_the_top_Å": "H 2.15, H 2.30, H 2.31, H 2.32, H 2.52", "next_site_eV": 0.19, "neighbours_there_Å": "H 2.44, H 2.49, H 2.55, C 2.64, C 2.69, C 2.86, C 2.89", "guest_moves_Å": 5.0, "film's_largest_move_Å": 0.3}, {"top_eV": 0.66, "top_is": "a site with next to no barrier beside it", "neighbours_at_the_top_Å": "H 2.08, H 2.15, H 2.22, H 2.27, C 2.43, H 2.44, H 2.54, C 2.67", "next_site_eV": 0.66, "neighbours_there_Å": "H 2.08, H 2.15, H 2.22, H 2.27, C 2.43, H 2.44, H 2.54, C 2.67", "guest_moves_Å": 2.3, "film's_largest_move_Å": 0.2}], "film's_bonds_changed_at_the_end": "none", "lasting_change_in_the_film_eV": 0.0}}, "cell 2": {"search": "146 pulls and 12 bands met 19 sites and 8 converged saddles, in 4,759 force calls, of which the last 3,625 gained little or nothing.", "barrier_eV": {"r²SCAN": 0.9, "r²SCAN+rVV10": 0.9, "PBEsol": 0.9, "HSE06": 0.91, "DD-PBE0": 0.91}, "r²SCAN": {"lowest_site": {"film's_bonds_changed": "none", "neighbours_Å": "H 2.35, C 2.58, C 2.70, C 2.73", "guest's_Bader_charge_e": 0.89, "cell's_moment_μB": 0, "film's_strain_energy_eV": 0.09, "atoms_within_3.6_Å_of_the_guest_xyz": "H -0.01 2.01 1.21; C -1.54 -0.44 -2.03; C -0.04 2.61 0.30; C -1.52 -2.22 -0.30; C -1.82 -1.80 0.97; H -0.64 0.70 2.65; H 2.19 0.09 -1.97; C -0.65 -0.17 -2.98; C -2.94 0.83 -0.34; H -0.74 -2.97 -0.36; C -2.50 1.88 0.37; C -2.77 -0.74 1.39; C -2.05 -1.79 -1.65; C -2.57 0.62 -1.78; C -1.48 2.86 -0.21; C -1.13 -2.36 2.14; C -1.28 -0.03 3.20; C 1.10 3.27 0.02; C -0.77 -1.45 3.06; H 1.54 -2.14 -2.43"}, "highest_top": {"distance_from_the_lowest_site_Å": 5.4, "film's_bonds_changed_since_then": "none", "neighbours_Å": "H 2.05, H 2.06, H 2.16, H 2.27, H 2.41, H 2.42, H 2.44", "guest's_Bader_charge_e": 0.9, "cell's_moment_μB": 0, "film's_strain_energy_eV": 0.2, "atoms_within_3.6_Å_of_the_guest_xyz": "H -0.68 1.26 1.48; H 0.10 -1.41 -1.50; H 1.71 -1.24 0.47; H -1.22 1.86 -0.45; H 0.43 0.63 -2.29; H 1.17 2.07 -0.44; H 0.37 0.11 2.41; C -0.35 0.94 2.47; C 0.70 -2.28 -1.24; H -0.17 -1.87 2.00; C 1.64 -2.21 -0.04; C 0.68 2.57 -1.30; C -0.80 2.76 -0.93; C 0.89 1.59 -2.59; H -1.77 -2.69 0.39; H -1.95 -2.23 -1.32; H -1.49 1.03 -2.76; H 1.80 -0.90 -2.83; H 1.29 -2.45 -2.14; C -1.64 -3.03 -0.64; C 0.51 -2.70 2.22"}, "hops": [{"top_eV": 0.9, "neighbours_at_the_top_Å": "H 2.05, H 2.06, H 2.16, H 2.27, H 2.41, H 2.42, H 2.44", "next_site_eV": 0.43, "neighbours_there_Å": "H 2.13, H 2.29, H 2.34, H 2.36, H 2.47, H 2.50, C 2.67", "guest_moves_Å": 7.1, "film's_largest_move_Å": 0.6, "lesser_sites_passed": 2}, {"top_eV": 0.81, "neighbours_at_the_top_Å": "H 2.12, H 2.13, H 2.18, H 2.24, H 2.47", "next_site_eV": 0.32, "neighbours_there_Å": "H 2.18, H 2.31, H 2.50, C 2.60, C 2.65, C 2.70, C 2.73", "guest_moves_Å": 3.7, "film's_largest_move_Å": 0.3}], "film's_bonds_changed_at_the_end": "none", "lasting_change_in_the_film_eV": 0.0}}}, "run_times": ["further relaxations at one charge, in r²SCAN at the searches' cutoff, in our DFT code, 2 runs (151 atoms): 499 to 816 s each on 8 vCPUs (AMD EPYC, Intel Xeon).", "a stretch of the search for hops, in r²SCAN at the searches' cutoff, in our DFT code, 4 runs (151 atoms): 2,414 to 7,801 s each on 16 vCPUs (AMD EPYC, Intel Xeon, Intel Xeon 6975P-C).", "single points in r²SCAN, with the search for lower states, in our DFT code, 4 runs (150 to 151 atoms): 102 to 395 s each on 8 vCPUs (AMD EPYC, Intel Xeon).", "single points in r²SCAN, then r²SCAN+rVV10, then PBEsol, with the search for lower states, in our DFT code, 6 runs (151 atoms): 72 to 223 s each on 8 vCPUs (AMD EPYC, AMD EPYC 9755, Intel Xeon).", "single points in HSE06, then DD-PBE0, with the search for lower states, in our DFT code, 5 runs (151 atoms): 12 to 13 s each on one H100.", "relaxations of the film with the guest taken out, in r²SCAN at the searches' cutoff, in our DFT code, 2 runs (150 atoms): 152 to 224 s each on 4 vCPUs (Intel Xeon).", "single point with r²SCAN, then the RPA, in our DFT code, 3 runs (151 atoms): 25 s each on one H100.", "single points in HSE06, then DD-PBE0, with the search for lower states, in our DFT code (151 atoms): 250 s on 16 vCPUs (Intel Xeon)."]}